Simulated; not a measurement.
{"formula": "MgCoIrSn", "space_group": "F-43m", "property": "plasma frequency and Fermi velocity", "method": {"name": "r²SCAN", "program": "The DFT code and BoltzTraP2 26.3.1", "known_error": "In our tests on 28 metals, its plasma frequencies missed the measured ones by 13% in the median and were mostly too high, most of all in the magnets Fe and FeSn, at 1.7 and 2.6 times the measured."}, "notes": ["BoltzTraP2 interpolated the bands from 1352 irreducible k-points. The sums over the Fermi surface are at 300 K, without spin–orbit coupling. The plasma frequency is Drude's, unscreened. All electrons are taken to have one mean free path λ, which isn't calculated. Correlations that make electrons heavier are left out.", "These are the figures of the magnetic order that is given, and can change much with that order.", "The remaining notes are on the crystal's structure and ground state.", "r²SCAN puts the magnetic metals Cr, Fe and Co too low in energy beside many of their compounds, so one that has been made can seem unstable, most of all where that element is among its competing phases.", "r²SCAN can give a metal moments that are too large, or that the real one lacks, and can choose the wrong order."], "caution": "The crystal's structure or ground state is in some doubt; see the notes after the results.", "values": {"plasma_frequency_eV": 3.47, "rms_fermi_velocity_1e5_m_per_s": 5.59, "resistivity_times_mean_free_path_1e-16_ohm_m2": 24.2}, "structure": {"cell": {"a": 6.252}, "sites": [["Mg", "4a", 0, 0, 0], ["Co", "4c", 0.25, 0.25, 0.25], ["Ir", "4d", 0.75, 0.75, 0.75], ["Sn", "4b", 0.5, 0.5, 0.5]], "relaxed_in": "r²SCAN", "starting_structure": "a calculated one from the Open Quantum Materials Database"}, "ground_state": {"method": "r²SCAN", "program": "dft", "energy_above_hull_meV_per_atom": 82, "magnetic_order": "antiferromagnetic"}, "notes_on_the_results": {"notes": ["On their own k-mesh, these sums have 0.23 states per eV and atom at the Fermi level.", "The remaining notes are on the crystal's structure and ground state.", "In its magnetic order, a distortion strains the crystal by up to 1.8%, which is averaged out in the structure that is given."]}, "run_times": {"this_property": ["r²SCAN single point with band energies, 12 runs (16 atoms, 392 k-points, spin-polarised): from 37 s (bands at 38 k-points) to 5.5 min (bands at 320 k-points) on 16 vCPUs, summing to 24 min.", "BoltzTraP2, band interpolation and Boltzmann transport, 5 runs (16 atoms, 12 bands): from 6 s (38 irreducible k-points) to 26 s (1,352 irreducible k-points) on 4 vCPUs (AMD EPYC), summing to 57 s.", "Together these used 6.4 vCPU-hours."]}}